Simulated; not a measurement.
{"material": "amorphous Ti₀.₆Zr₀.₄O₂ on 4H-SiC", "family": "amorphous insulators on GaN and silicon carbide", "design": {"channel": "4H-SiC", "host": "Ti", "guest": "Zr", "share": 0.4, "nitrogen": 0}, "what": "band alignment of amorphous Ti₀.₆Zr₀.₄O₂ on 4H-SiC(0001)", "method": "The line-up is the mean of 10 stacks in r²SCAN, and the insulator's edges are the median of 6 vibrating cells in dielectric-dependent PBE0. All were quenched with the learned potential PET-MAD. The channel's edges are HSE06's, with spin–orbit coupling. The code is our DFT code, but for the channel's lattice and spin–orbit shift and the permittivity, which are VASP's. The interfaces are abrupt, with no interlayer. A stack has a gap if r²SCAN gives it over 0.3 eV at its one k-point. The others are averaged in, and the barriers are unsound if they are the majority. The optical permittivity is from r²SCAN in VASP.", "check_against_measurements": {"summary": "Barriers for holes were compared with 18 photoemission values from three groups, mostly of simple oxides on GaN. A change of insulator within one group's values was 0.63 eV off, against 1.03 eV for predicting no change, but among the metal oxides alone it was hardly better than predicting no change. Barriers for electrons failed the same check (1.6 eV off, no better than no change), and oxynitrides, the interface's own dipole and the other properties are unchecked.", "properties": {"barrier for holes": {"bar": "missed, with an error in a change of 0.63 eV, where 0.5 was allowed and predicting no change gives 1.03", "least_change_taken_as_resolved": "0.65 eV"}}, "failed": {"barrier for electrons": "an error in a change of 1.63 eV, against a bar of 0.50 and 1.60 for predicting no change"}}, "known_limit": "Against 12 measured cases on GaN and SiC, ten of this method's conduction edges were within about 0.8 eV, as often high as low. MgO's was about 3 eV too low, and that of an oxide of Al and Ti 1.5 eV too high. So a change in the barrier for electrons between insulators was no better than predicting none.", "caveats": ["By our own rule, a cell is partly crystallised if its cations' strongest Bragg peak is over half a perfect crystal's. Glassy ones have 0.15 to 0.4 of it, and some lie between.", "The hybrid's gaps of these glasses can miss those of real films by about 2 eV either way. Silica's is 9.9 eV against a measured 8.9 (Afanas'ev and Stesmans, 2000), and MgO's barriers on GaN are 2.3 eV for holes and 0.1 for electrons, against a measured 1.2 and 2.8 (Supardan and colleagues, 2019)."], "percent_of_stacks_with_a_gap": 100.0, "channel_gap_ev": 3.137, "values": {"electron_barrier_ev": -0.311, "hole_barrier_ev": 2.144, "insulator_gap_ev": 4.97, "density_g_cm3": 4.085, "optical_permittivity": 4.584}, "standard_errors_of_sampling": {"electron_barrier_ev": 0.072, "hole_barrier_ev": 0.067, "insulator_gap_ev": 0.074, "density_g_cm3": 0.056, "optical_permittivity": 0.062}, "partly_crystallised_but_counted_with_the_rest": {"stacks": "0 of 10", "cells_of_the_glass": "0 of 6"}, "definitions": "The barrier for holes is the channel's valence edge less the insulator's, and that for electrons is the insulator's conduction edge less the channel's. By our own rule, the glass's valence edge passes over one filled level for every 20 anions, which in oxides usually puts it 0.2 to 0.7 eV under the highest, and with nitrogen can put it further. Its conduction edge passes over up to as many empty levels that are spread over fewer than ten atoms.", "run_times": ["r²SCAN and HSE06 on the channel's crystal in our DFT code (8 atoms): 8 s on 16 vCPUs (Intel Xeon).", "melt, quench and vibrations of the glass with PET-MAD, 6 runs (105 atoms): 2,243 to 2,755 s each on 4 vCPUs (AMD EPYC).", "r²SCAN relaxation of the glass in our DFT code, 6 runs (105 atoms): 144 to 437 s each on 16 vCPUs (AMD EPYC, Intel Xeon).", "levels of the glass in our DFT code, once with HSE06 and twice with dielectric-dependent PBE0, 6 runs (105 atoms): 324 to 544 s each on 16 vCPUs (AMD EPYC, Intel Xeon).", "melt and quench of the insulator on the channel with PET-MAD, 10 runs (276 atoms): 504 to 1,427 s each on 16 vCPUs (AMD EPYC, Intel Xeon).", "r²SCAN relaxation of the stack in our DFT code, 10 runs (372 atoms): 204 to 576 s each on 16 vCPUs (Intel Xeon)."]}